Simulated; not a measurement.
{"fragment": "Ti(CH3)", "formula": "TiCH3", "covered_by": "Al(CH3)*, 8 in the cell, or 5.7 a nm²", "face": "Al₃Ti(110)", "about": "Part of a network of reactions for the thermal atomic layer deposition of Al3Ti on itself. The slab was cut from the crystal at rev-vdW-DF2's lattice (a = 3.833, c = 8.610 Å), and is 8.1 Å thick, with its lowest 57% of atoms held and Al outermost. In rev-vdW-DF2 it had the lowest surface energy of 23 endings of 9 low-index faces that aren't polar, each in its smallest cell, at chemical potentials midway between those of the film's equilibria with its two neighbouring solids. In rev-vdW-DF2's tests of this slab with Cl, CO and an adatom, a finer k-mesh than the energies' moved an energy of adsorption by up to 0.03 eV (1.9%), a wider cell (where the site was the same) by 0.007 eV (0.5%), and more held layers by 0.07 eV (4.5%), where the percentages are of those energies' mean size.", "method": "Plane-wave PAW DFT in our DFT code. rev-vdW-DF2 made the structures and vibrations, from starts that learned potentials proposed, and r²SCAN+rVV10, optB88-vdW and RPBE are single points on those structures. optB88-vdW is close kin to rev-vdW-DF2, so their agreement shows little. RPBE has no dispersion, so it binds large fragments too weakly, to the slab and to each other. A star marks what is adsorbed. Energies are electronic, with no zero-point energy unless they say so. PET-MAD ran with D3 dispersion. The slab is Al66Ti18, with its lowest 48 atoms held, in a cell of 1.40 nm² by 25 Å, with a dipole correction. Its k-mesh is 2×2 shifted for structures and 3×3 shifted for energies, which are extrapolated from a Gaussian smearing of 0.2 eV. Each energy had a search for lower electronic states. rev-vdW-DF2's also tested for a magnet, and the other methods have spin only where it found one. In a bond or a structure the slab's atoms are marked (s) and the layer's (l), and z is from the slab's highest atom under the layer alone. Atoms count as bonded within 1.22 times the sum of their covalent radii plus 0.1 Å, and hollows of different stacking aren't told apart. Wavenumbers are with the slab held still, so by the reduced mass the stretch of a bond to one of its atoms is too low, by up to about half where that atom is much the lighter. The layer is held still too, so the stretch of a heavy atom's bond to one of its light atoms can be several times too low. The layer's copies are spectators, and whatever the equation names is added to them. Every structure has that same count, which stay whole on the slab but are arranged anew, and its energy is taken against the layer alone, as its own search arranged it, which needn't be the lowest way. What is added can squeeze the spectators into the rest of a small cell, which can cost more than on a wide face at this coverage. Only a metal atom that is added, bare or in a complex, may bond to spectators, and not if one of its ligands is their like. Any other bond to one counts as another species, and so as another step. Whether such a layer would form, or last at a process's temperature, isn't tested here.", "the_layer_alone_in_rev-vdW-DF2": {"copies_by_their_bonds": {"Al to 5 Al": 3, "Al to 4 Al and 1 Ti": 2, "Al to 2 Al": 2, "Al to 3 Al and 1 Ti": 1}, "contacts_of_bonding_length_between_copies": {"Al–Al": 6}}, "known_errors": ["Against 9 binding energies of H, O and small molecules on Ru, Rh and Ir, derived from measurements, the mean absolute error was 0.33 eV (29% of the mean size) in rev-vdW-DF2, 0.49 (43%) in r²SCAN+rVV10, 0.33 (29%) in optB88-vdW and 0.29 (25%) in RPBE. In rev-vdW-DF2, all of them were too strong. RPBE's error is mostly that of NH₃ and two alkanes, which it binds too weakly or not at all. In rev-vdW-DF2, 7 differences between them of over 0.2 eV (0.61 on average) were 25% off, and 100% had the right sign. So rev-vdW-DF2 missed our pass mark (0.2 eV and 25%, with differences under 50% off and 85% right in sign). Trends between faces are barely tested. No measured case had a halogen, a precursor or a large ligand, or was on Mo or a compound.", "In all 26 whole reactions that were checked against tabulated enthalpies (of metal halides, carbonyls and RuO₄), all four methods put the way from the gaseous precursor to the film too far uphill, by a mean 1.6 to 1.9 eV a molecule (47% to 57% of the mean size). Their spread doesn't show this error, and how it's shared among the steps is unknown.", "That check is of clean faces. Among spectators only two values were checked, water's binding among O on Ru and CO's barrier to burning among O on Rh (with 0.44 of a layer, against the measured 0.5), and the mean absolute error was 0.18 eV (20% of the mean size) in rev-vdW-DF2, 0.33 (37%) in r²SCAN+rVV10, 0.18 (21%) in optB88-vdW and 0.27 (30%) in RPBE. These are too few for a pass.", "A lower arrangement may exist. A fragment that is no step's reactant has seldom had such a start.", "Of 161 random states and tops on covered faces, a search twice as long from another seed found one lower by over 0.1 eV for 29 (18%), by 1.12 eV at most, and only a higher one for 25. It found one for 1 of the 2 that had none.", "In 14 random cases with no spin in the narrower cells, VASP's r²SCAN+rVV10 gave the saddles' heights over their two ends within 0.008 eV of this program's on average (1.0% of their mean size), and 0.04 eV at worst."], "search": "The learned potential PET-MAD relaxed 68 starts, and then 32 changes to the lowest. One more had DFT's state on the clean face, held while the spectators settled. Some were set aside, as it bonded to a spectator (12 starts). Another learned potential relaxed the lowest again. DFT relaxed 6 of the proposed structures.", "reaction": "Ti(solid) + CH4(g) → Ti(CH3)* + 0.5 H2(g)", "its_energy_eV": {"covered": {"rev-vdW-DF2": 0.15, "r²SCAN+rVV10": 0.09, "optB88-vdW": 0.13, "RPBE": 0.82, "range": "0.73 eV, 245% of their mean size (0.06 eV without RPBE)", "signs": "agree"}, "clean": {"rev-vdW-DF2": 0.72, "r²SCAN+rVV10": 0.48, "optB88-vdW": 0.7, "RPBE": 0.97}}, "rise_from_the_clean_face_eV": {"rev-vdW-DF2": -0.57, "r²SCAN+rVV10": -0.39, "optB88-vdW": -0.57, "RPBE": -0.15, "range": "0.42 eV, 100% of their mean size (0.18 eV without RPBE)", "signs": "agree"}, "in_rev-vdW-DF2": {"bonded": "Ti to 4 Al and 1 Ti; C to 1 Al; Ti to a spectator's Al (×2)", "bonded_on_the_clean_face": "Ti to 4 Al and 1 Ti; C to 1 Al", "bonds_to_the_slab_Å": {"Ti1–Ti(s)": [2.67], "Ti1–Al(s)": [2.75, 2.75, 2.75, 2.82], "C2–Al(s)": [2.16]}, "own_bonds_Å": {"Ti1–C2": 2.28, "C2–H3": 1.1, "C2–H4": 1.1, "C2–H5": 1.12}, "bader_charge_e": 0.16, "bader_charges_e": {"Ti1": 0.87, "C2": -0.76, "H3": 0.02, "H4": 0.04, "H5": -0.02}, "work_function_eV": {"the_layer_alone": 4.36, "with_it": 4.13}, "wavenumbers_cm-1": "137 165 195 200 238 312 363 473 565 1152 1359 1385 2806 2943 2984", "to_the_nearest_spectators_Å": ["Ti1–Al(l) 2.84", "Ti1–Al(l) 2.85", "H3–H(l) 2.19", "H5–H(l) 2.51"], "structure_Å": "Ti1 0.00 0.00 1.10; C2 -1.07 -1.75 2.10; H3 -1.77 -1.08 2.63; H4 -1.40 -2.77 2.32; H5 -0.07 -1.70 2.60; Ti(s) 0.02 -0.08 -1.57; Al(s) -1.29 -2.16 -0.01; Al(s) 1.45 2.00 -0.11; Al(s) 1.44 -2.06 -0.17; Al(s) -1.33 2.06 -0.16; Al(l) 0.01 2.68 2.02; Al(l) 2.85 -0.11 1.26; H(l) -2.92 0.75 2.97; H(l) 2.09 -2.84 3.19"}, "run_times": ["a search for a fragment's layers with the learned potential PET-MAD (194 atoms): 8,854 s on 16 vCPUs (AMD EPYC).", "anneals by molecular dynamics, and relaxations with a learned potential, and not DFT (124 atoms): 138 s on one shared H100.", "relaxations with a learned potential, and not DFT, 2 runs (124 to 129 atoms): 2 s each on one shared H100.", "rev-vdW-DF2 relaxation of a slab in our DFT code, 11 runs (124 to 129 atoms): 202 to 1,093 s each on 16 vCPUs (AMD EPYC, Intel Xeon).", "rev-vdW-DF2 single point on a slab in our DFT code, with a search for lower electronic states, 4 runs (124 to 129 atoms): 39 to 541 s each on 16 vCPUs (AMD EPYC, Intel Xeon).", "a search for a fragment's poses with the learned potential PET-MAD (89 atoms): 129 s on 16 vCPUs (Intel Xeon).", "a search for a fragment's poses among spectators with the learned potential PET-MAD (129 atoms): 1,036 s on 16 vCPUs (AMD EPYC).", "a search for spectators' places around a held fragment with the learned potential PET-MAD (129 atoms): 288 s on 16 vCPUs (AMD EPYC).", "r²SCAN+rVV10 single point on a slab in our DFT code, with a search for lower electronic states, 2 runs (124 to 129 atoms): 127 to 252 s each on 16 vCPUs (AMD EPYC, Intel Xeon).", "optB88-vdW single point on a slab in our DFT code, with a search for lower electronic states, 2 runs (124 to 129 atoms): 35 to 47 s each on 16 vCPUs (AMD EPYC).", "RPBE single point on a slab in our DFT code, with a search for lower electronic states, 2 runs (124 to 129 atoms): 37 to 108 s each on 16 vCPUs (AMD EPYC, Intel Xeon).", "rev-vdW-DF2 force constants of an adsorbate by finite differences in our DFT code (129 atoms): 497 s on 16 vCPUs (AMD EPYC)."]}